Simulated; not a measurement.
{"material": "amorphous SrTiO₃", "defect": "interstitial C", "method": "These results are calculated by density functional theory, in the hybrid HSE06 unless a key names another functional. The film is modelled by 6 periodic cells, with no surface, which were chosen from 8 for a low energy and a wide gap. First the learned potential PET-MAD-S 1.6 quenched them from the melt at about 60 K/ps, with springs to keep hot anions from pairing. r²SCAN then aged each by keeping whichever of over 100 local disturbances lowered it, and r²SCAN+rVV10 relaxed it to zero stress. Plain r²SCAN then relaxed its atoms once more. Each site is a random hollow of a cell. The film only relaxes about the defect, and isn't melted or annealed with it, so an impurity that was there during growth may be bonded otherwise. The search can move the defect by a bond or more, and to another place at each charge. Our plane-wave PAW DFT code relaxed each charge at fixed volume and spin, first in r²SCAN (500 eV) from distorted starts and from the neighbouring charges' structures, and then in HSE06 (450 eV) from the best of those, at Γ. Spin–orbit coupling and zero-point motion are left out. Charged cells have Kumagai and Oba's correction, and vertical levels that of Gake et al., both in our own code, with the film's dielectric constants from perturbation theory in r²SCAN, at Γ in one to three of its cells.", "known_error": "In our tests, mostly on vacancies, H and main-group guests in oxides and nitrides, a site's thermodynamic level in HSE06 moved by 0.05 eV in VASP at the same structures (root mean square), by 0.2 in a cell four times as large, and by 0.2 with 60% more starts, which moved a mean of six sites by 0.1. Most hardly moved, and a few by 1 eV or more. Those starts moved HSE06's vertical levels by 0.4 eV, and formation energies in both HSE06 and r²SCAN by 0.2, apart from two sites in Si₃N₄. Where we compared them, HSE06's gaps of such cells lay from about 1.5 eV under measured ones (SiO₂ and AlN) to about 1 over (Nb₂O₅), so whether a level near an edge is in a real film's gap isn't settled.", "check_against_measurements": "In HSE06, eleven vertical levels in amorphous oxides were 0.9 eV from measured absorption, photoemission and detrapping energies (root mean square), which misses our bar of 0.6, though an absorption also has the attraction that these leave out. The error in a change was 1.2 eV, against 2.1 for predicting none. HSE06's thermodynamic levels in two silicate glasses failed against redox potentials in melts: under 80% of pairs were in order, and changes were worse than predicting none. A melt compensates each charge and these cells don't, and the errors follow the defect's charge, by about 1 eV for each unit.", "definitions": "A level is the Fermi level at which two relaxed charges are equal in energy, whatever barrier lies between them. A vertical level keeps the atoms of its first charge, and has no attraction between electron and hole. Each method's edges are its own highest filled and lowest empty levels of the same cell with nothing added. They can be tail states, and they and the film's own traps can lie on the miscoordinated atoms that a fast quench leaves. U is the level at which a charge gains an electron less that at which it loses one. It is given only at sites where every carrier is on or beside the defect, and the spin on the C changes in both steps with no bond between anions made or broken, so its mean needn't be the difference of the mean levels. A carrier counts as spread if under about half of it lies in a sphere of 15 atoms' volume. So small a cell can't hold a shallow, hydrogen-like state. A state with no unpaired electron is spin-restricted. Each method has its own state of each charge, which is the lowest that it found, except that one with a spread carrier has to be 0.7 eV lower to count, and one with a carrier trapped elsewhere 0.5 eV. Charges that weren't tried can be lower, as the film itself can trap further carriers. A bond is any contact within 0.45 Å of the covalent radii's sum that no third atom bridges at over 80°. Formation energies have the Fermi level at the method's own valence edge, and exchange atoms with graphite. They leave out what the glass itself gained, where undoing the defect shows a gain. If the C held all the change, its formal valence would be the charge. An atom's spin or share is that in its Voronoi cell.", "charges_tried": ["+4", "+3", "+2", "+1", "0", "−1", "−2", "−3", "−4"], "site": "4 of 6", "place_angstrom": [11.45, 7.91, 1.64], "the_host_cells_atoms_by_number_of_bonds_in_r2scan": {"O": {"2": 1, "3": 5, "4": 33, "5": 22, "6": 2}, "Sr": {"6": 5, "7": 6, "8": 7, "9": 2, "11": 1}, "Ti": {"5": 8, "6": 13}}, "structure_before_relaxing_made_from_the_r2scan_host": {"lattice_angstrom": [[11.623, 0.086, 0.203], [0.08, 11.155, -0.234], [0.199, -0.234, 11.164]], "positions_angstrom": {"O1": [11.11, 8.14, 3.81], "O2": [3.4, 0.65, 3.55], "O3": [3.21, 3.46, 8.65], "O4": [3.97, 2.57, 1.75], "O5": [3.68, 6.94, 3.27], "O6": [11.49, 10.85, 5.06], "O7": [1.55, 6.43, 5.13], "O8": [6.95, 2.61, 6.33], "O9": [7.47, 6.14, 0.04], "O10": [7.49, 2.05, 10.64], "O11": [10.13, 10.28, 2.56], "O12": [7.24, 10.14, 2.81], "O13": [3.81, 10.5, 0.5], "O14": [6.5, 9.75, 10.36], "O15": [1.1, 6.54, 2.18], "O16": [7.29, 4.49, 8.95], "O17": [10.37, 5.46, 4.07], "O18": [10.84, 2.61, 5.48], "O19": [9.62, 5.87, 9.47], "O20": [6.92, 5.01, 4.86], "O21": [10.44, 7.16, 7.26], "O22": [8.85, 0.82, 4.83], "O23": [1.67, 3.46, 6.58], "O24": [8.97, 4.5, 6.59], "O25": [1.11, 10.82, 2.01], "O26": [4.11, 9.79, 8.97], "O27": [4.5, 1.27, 10.24], "O28": [3.69, 7.41, 7.59], "O29": [6.47, 0.23, 7.85], "O30": [5.44, 8.29, 1.17], "O31": [1.37, 2.44, 2.83], "O32": [5.07, 9.1, 5.41], "O33": [5.28, 3.84, 10.75], "O34": [1.53, -1.08, 10.09], "O35": [9.07, 6.86, 1.97], "O36": [2.56, 4.17, 11.43], "O37": [2.23, 0.94, 8.79], "O38": [6.06, 7.23, 9.67], "O39": [6.73, 4.07, 1.74], "O40": [2.04, 1.56, 0.28], "O41": [11.88, 12.34, 7.32], "O42": [1.95, 9.81, 7.21], "O43": [1.0, 7.49, 8.68], "O44": [10.41, 7.88, -0.2], "O45": [7.34, 1.69, 2.69], "O46": [6.11, 0.27, 5.12], "O47": [1.86, 9.1, 3.93], "O48": [3.98, 2.0, 6.27], "O49": [5.12, 4.59, 7.12], "O50": [0.36, 3.55, 9.21], "O51": [10.92, 9.75, 8.68], "O52": [8.57, 8.22, 9.12], "O53": [8.54, 11.24, 0.61], "O54": [9.89, 2.08, 2.1], "O55": [6.88, 7.75, 4.09], "O56": [3.34, 7.62, 10.31], "O57": [10.95, 5.43, 1.13], "O58": [10.36, 1.29, 10.52], "O59": [9.04, 1.12, 7.44], "O60": [7.16, 6.52, 7.28], "O61": [9.22, 3.81, 11.27], "O62": [7.91, 9.56, 5.97], "O63": [3.8, 4.24, 4.76], "Sr64": [2.61, 4.55, 2.73], "Sr65": [7.93, 8.8, 0.78], "Sr66": [4.36, 5.59, 9.25], "Sr67": [5.87, 0.79, 0.88], "Sr68": [6.24, 6.29, 2.4], "Sr69": [6.28, 8.84, 7.84], "Sr70": [0.44, 8.44, 6.09], "Sr71": [8.75, 7.08, 5.44], "Sr72": [4.78, 6.62, 5.5], "Sr73": [5.73, 2.47, 8.61], "Sr74": [0.3, 2.85, 11.68], "Sr75": [4.07, -0.26, 6.91], "Sr76": [9.58, 3.28, 8.81], "Sr77": [4.07, 9.48, 2.87], "Sr78": [11.09, 10.5, 0.31], "Sr79": [11.42, 5.0, 6.3], "Sr80": [5.34, 2.36, 4.06], "Sr81": [8.9, 3.42, 4.0], "Sr82": [13.21, 1.59, 5.3], "Sr83": [8.6, 10.82, 9.1], "Sr84": [1.09, 6.52, -0.32], "Ti85": [5.09, 8.64, 10.75], "Ti86": [7.66, 6.33, 9.13], "Ti87": [6.98, 4.16, 0.04], "Ti88": [10.41, 7.78, 8.99], "Ti89": [8.44, 0.3, 2.99], "Ti90": [7.17, 4.59, 6.58], "Ti91": [0.86, 10.81, 8.22], "Ti92": [10.32, 1.08, 6.12], "Ti93": [1.6, 2.68, 8.3], "Ti94": [11.67, 9.97, 3.46], "Ti95": [2.65, 8.35, 8.69], "Ti96": [6.72, 9.48, 4.64], "Ti97": [7.35, 0.8, 6.34], "Ti98": [3.55, 3.05, 0.04], "Ti99": [3.61, 3.7, 6.47], "Ti100": [8.92, 1.93, 0.59], "Ti101": [10.75, 6.55, 2.76], "Ti102": [1.93, 7.31, 3.64], "Ti103": [9.43, 5.97, 0.23], "Ti104": [2.33, 1.12, 2.14], "Ti105": [3.28, 11.07, 10.12], "C106": [11.45, 7.91, 1.64]}}, "gap_in_hse06_ev": 4.8, "gap_in_r2scan_ev": 3.43, "levels": [{"charges": "+4/+3", "above_valence_edge_in_hse06_ev": 3.27, "below_conduction_edge_in_hse06_ev": 1.52, "above_valence_edge_in_r2scan_ev": 2.61}, {"charges": "+3/+2", "above_valence_edge_in_hse06_ev": 1.4, "below_conduction_edge_in_hse06_ev": 3.4, "above_valence_edge_in_r2scan_ev": 0.7}, {"charges": "+2/+1", "above_valence_edge_in_hse06_ev": 3.57, "below_conduction_edge_in_hse06_ev": 1.23, "above_valence_edge_in_r2scan_ev": 2.74}, {"charges": "+1/0", "above_valence_edge_in_hse06_ev": 3.94, "below_conduction_edge_in_hse06_ev": 0.86, "above_valence_edge_in_r2scan_ev": 3.12}, {"charges": "0/−1", "above_valence_edge_in_hse06_ev": 3.88, "below_conduction_edge_in_hse06_ev": 0.92, "above_valence_edge_in_r2scan_ev": 3.06, "notes_on_hse06": ["Here neither charge is the lowest anywhere in the gap."]}, {"charges": "−1/−2", "above_valence_edge_in_hse06_ev": 3.63, "below_conduction_edge_in_hse06_ev": 1.17, "above_valence_edge_in_r2scan_ev": 2.91}, {"charges": "−2/−3", "above_valence_edge_in_hse06_ev": 4.71, "below_conduction_edge_in_hse06_ev": 0.09, "above_valence_edge_in_r2scan_ev": 3.76}, {"charges": "−3/−4", "above_valence_edge_in_hse06_ev": 3.51, "below_conduction_edge_in_hse06_ev": 1.28, "above_valence_edge_in_r2scan_ev": 2.8}, {"charges": "+4/+2", "above_valence_edge_in_hse06_ev": 2.34, "below_conduction_edge_in_hse06_ev": 2.46, "above_valence_edge_in_r2scan_ev": 1.66}, {"charges": "+1/−1", "above_valence_edge_in_hse06_ev": 3.91, "below_conduction_edge_in_hse06_ev": 0.89, "above_valence_edge_in_r2scan_ev": 3.09}, {"charges": "0/−2", "above_valence_edge_in_hse06_ev": 3.75, "below_conduction_edge_in_hse06_ev": 1.04, "above_valence_edge_in_r2scan_ev": 2.99}, {"charges": "−2/−4", "above_valence_edge_in_hse06_ev": 4.11, "below_conduction_edge_in_hse06_ev": 0.69, "above_valence_edge_in_r2scan_ev": 3.28}, {"charges": "+1/−2", "above_valence_edge_in_hse06_ev": 3.82, "below_conduction_edge_in_hse06_ev": 0.98, "above_valence_edge_in_r2scan_ev": 3.03}], "vertical_levels": [{"from_charge": "+3", "to_charge": "+4", "above_valence_edge_in_hse06_ev": -0.81, "below_conduction_edge_in_hse06_ev": 5.6, "notes_on_hse06": ["Here it lies within the valence band."]}, {"from_charge": "+3", "to_charge": "+2", "above_valence_edge_in_hse06_ev": 3.31, "below_conduction_edge_in_hse06_ev": 1.49}, {"from_charge": "+2", "to_charge": "+3", "above_valence_edge_in_hse06_ev": -0.36, "below_conduction_edge_in_hse06_ev": 5.15, "notes_on_hse06": ["Here it lies within the valence band."]}, {"from_charge": "+2", "to_charge": "+1", "above_valence_edge_in_hse06_ev": 4.59, "below_conduction_edge_in_hse06_ev": 0.2}, {"from_charge": "+1", "to_charge": "+2", "above_valence_edge_in_hse06_ev": 2.37, "below_conduction_edge_in_hse06_ev": 2.42}, {"from_charge": "0", "to_charge": "+1", "above_valence_edge_in_hse06_ev": 2.9, "below_conduction_edge_in_hse06_ev": 1.89}, {"from_charge": "−1", "to_charge": "0", "above_valence_edge_in_hse06_ev": 2.28, "below_conduction_edge_in_hse06_ev": 2.51}, {"from_charge": "−1", "to_charge": "−2", "above_valence_edge_in_hse06_ev": 4.86, "below_conduction_edge_in_hse06_ev": -0.06, "notes_on_hse06": ["Here it lies within the conduction band."]}, {"from_charge": "−2", "to_charge": "−1", "above_valence_edge_in_hse06_ev": 2.41, "below_conduction_edge_in_hse06_ev": 2.39}, {"from_charge": "−3", "to_charge": "−2", "above_valence_edge_in_hse06_ev": 2.23, "below_conduction_edge_in_hse06_ev": 2.57}, {"from_charge": "−3", "to_charge": "−4", "above_valence_edge_in_hse06_ev": 4.85, "below_conduction_edge_in_hse06_ev": -0.05, "notes_on_hse06": ["Here it lies within the conduction band."]}, {"from_charge": "−4", "to_charge": "−3", "above_valence_edge_in_hse06_ev": 2.46, "below_conduction_edge_in_hse06_ev": 2.33}], "u_by_charge_in_hse06_ev": {"+3": -1.87, "+2": 2.16, "+1": 0.37, "0": -0.06, "−1": -0.25, "−2": 1.08, "−3": -1.19}, "states_in_hse06": [{"charge": "+4", "unpaired_electrons": 0, "lowest_of_the_charges_tried_at_fermi_levels": "below 2.34 eV", "formation_energy_in_r2scan_ev": -5.78, "correction_included_in_hse06_ev": 1.81, "bonds_of_the_added_C": "O at 1.26, O at 1.27, O at 1.30 Å", "unpaired_electrons_tried_in_either_method": [0], "starts": {"HSE06": 1, "r²SCAN": 15}, "largest_force_ev_per_angstrom": 0.014, "relaxed_positions_of_atoms_that_moved_over_0.15_angstrom": {"O1": [11.03, 7.93, 3.87], "O3": [2.94, 3.58, 8.62], "O5": [3.81, 6.87, 2.62], "O6": [11.46, 10.64, 4.99], "O7": [1.21, 6.14, 2.35], "O8": [7.03, 2.63, 6.47], "O9": [7.36, 6.03, -0.09], "O12": [7.26, 10.28, 2.94], "O14": [6.71, 9.79, 10.32], "O15": [0.31, 8.39, 0.82], "O16": [7.36, 4.54, 8.76], "O17": [10.57, 5.1, 3.56], "O18": [10.78, 2.43, 5.46], "O19": [9.67, 6.09, 9.59], "O20": [6.59, 4.82, 4.83], "O21": [11.08, 7.01, 7.15], "O23": [1.37, 3.31, 6.7], "O24": [8.95, 4.7, 6.3], "O25": [1.09, 11.08, 2.32], "O26": [4.08, 9.37, 9.21], "O28": [2.65, 7.02, 8.32], "O30": [5.71, 8.46, 1.21], "O31": [1.57, 2.58, 3.0], "O34": [1.53, -1.21, 9.96], "O35": [9.11, 6.79, 1.83], "O36": [2.53, 4.02, 11.56], "O37": [2.36, 0.75, 8.65], "O39": [6.53, 4.13, 1.76], "O40": [2.0, 1.39, 0.34], "O41": [11.91, 12.19, 7.32], "O42": [2.01, 9.83, 6.69], "O43": [0.5, 7.53, 9.83], "O44": [10.19, 8.86, -0.32], "O47": [1.89, 8.72, 3.08], "O48": [3.76, 2.41, 5.96], "O49": [4.94, 4.66, 7.14], "O50": [0.26, 3.18, 9.33], "O51": [11.06, 9.57, 8.32], "O52": [8.69, 8.1, 8.44], "O53": [8.46, 11.34, 0.69], "O55": [7.04, 7.82, 4.2], "O56": [3.14, 7.41, 11.06], "O57": [11.08, 5.74, 0.73], "O58": [10.15, 1.29, 10.45], "O60": [7.04, 6.51, 7.17], "O61": [9.19, 3.78, 11.46], "O62": [7.9, 9.73, 6.01], "O63": [2.81, 5.29, 5.4], "Sr64": [2.93, 4.58, 2.98], "Sr65": [8.15, 8.97, 1.13], "Sr66": [4.48, 5.61, 9.35], "Sr68": [6.44, 6.41, 2.37], "Sr70": [1.4, 7.81, 5.59], "Sr71": [8.96, 7.44, 5.67], "Sr72": [5.02, 6.61, 5.49], "Sr74": [0.27, 3.15, 12.36], "Sr75": [4.1, -0.04, 6.7], "Sr76": [9.53, 3.11, 8.75], "Sr77": [4.25, 9.54, 2.91], "Sr78": [11.37, 11.17, 0.52], "Sr79": [11.39, 4.76, 5.87], "Sr80": [5.46, 2.39, 4.16], "Sr83": [8.81, 10.69, 9.13], "Sr84": [1.08, 5.47, -1.32], "Ti85": [5.39, 8.76, 10.79], "Ti87": [6.83, 4.16, 0.09], "Ti88": [10.49, 7.83, 8.61], "Ti91": [1.01, 10.58, 7.89], "Ti92": [10.28, 0.87, 6.03], "Ti93": [1.43, 2.41, 8.29], "Ti94": [11.63, 9.82, 3.38], "Ti95": [2.58, 8.27, 9.53], "Ti99": [3.27, 3.98, 6.65], "Ti101": [10.88, 6.54, 2.62], "Ti102": [2.31, 7.46, 1.85], "Ti103": [9.32, 5.8, 0.23], "Ti104": [2.41, 1.17, 2.3], "C106": [11.35, 8.39, -0.09]}}, {"charge": "+3", "unpaired_electrons": 1, "carriers": "on or beside the defect", "formation_energy_in_r2scan_ev": -3.17, "correction_included_in_hse06_ev": 1.0, "bonds_of_the_added_C": "O at 1.21, O at 1.24, Ti at 2.78 Å", "atoms_with_most_spin": [{"atom": "C106", "spin": 0.54}, {"atom": "O11", "spin": 0.17, "from_the_added_atom_angstrom": 1.2, "bonds": "C at 1.21, Ti at 2.34, Sr at 2.68, Sr at 2.95 Å"}, {"atom": "O1", "spin": 0.15, "from_the_added_atom_angstrom": 1.2, "bonds": "C at 1.24, Ti at 2.26, Sr at 2.66, Sr at 2.67 Å"}], "unpaired_electrons_tried_in_either_method": [1], "starts": {"HSE06": 1, "r²SCAN": 29}, "largest_force_ev_per_angstrom": 0.055, "relaxed_positions_of_atoms_that_moved_over_0.15_angstrom": {"O1": [10.52, 8.16, 3.96], "O2": [2.7, 0.43, 3.99], "O3": [3.16, 3.27, 8.66], "O4": [4.19, 2.0, 2.26], "O5": [3.78, 6.79, 3.24], "O6": [11.7, 10.85, 5.12], "O8": [7.21, 2.57, 6.44], "O11": [9.78, 9.91, 2.74], "O12": [6.95, 10.01, 2.73], "O15": [0.94, 6.74, 2.29], "O17": [10.44, 5.34, 3.94], "O20": [6.99, 4.88, 4.91], "O21": [10.39, 7.44, 7.37], "O22": [9.11, 0.83, 4.76], "O24": [9.03, 4.61, 6.74], "O25": [1.02, 11.25, 1.92], "O29": [6.63, 0.22, 7.8], "O30": [5.46, 8.13, 1.08], "O31": [1.7, 3.01, 2.51], "O32": [5.06, 9.32, 5.29], "O33": [5.1, 3.69, 10.58], "O36": [2.57, 4.23, 11.17], "O39": [6.25, 4.21, 1.6], "O40": [2.21, 1.67, 0.3], "O42": [1.8, 9.68, 7.34], "O43": [1.12, 7.26, 8.66], "O44": [10.46, 8.18, -0.18], "O45": [7.42, 1.89, 2.69], "O46": [6.63, 0.41, 4.78], "O47": [2.01, 8.97, 3.84], "O48": [4.24, 2.0, 6.31], "O50": [0.26, 3.43, 9.03], "O51": [10.83, 9.85, 8.87], "O53": [8.55, 11.31, 0.95], "O54": [10.0, 2.45, 2.11], "O55": [6.91, 7.7, 4.31], "O58": [10.24, 1.31, 10.68], "O59": [9.22, 0.97, 7.4], "O61": [9.05, 3.83, 11.33], "O63": [3.65, 4.19, 4.69], "Sr64": [3.75, 4.48, 2.06], "Sr68": [6.67, 6.37, 2.43], "Sr69": [6.18, 8.97, 7.79], "Sr70": [0.34, 8.51, 5.96], "Sr71": [8.81, 6.97, 5.61], "Sr72": [4.94, 6.56, 5.5], "Sr73": [5.72, 2.33, 8.43], "Sr75": [3.56, -0.21, 6.54], "Sr76": [9.43, 3.11, 8.84], "Sr77": [4.29, 9.38, 2.75], "Sr78": [11.05, 10.58, 0.48], "Sr79": [11.68, 5.48, 7.65], "Sr80": [5.6, 2.57, 4.25], "Sr81": [9.03, 3.36, 4.21], "Sr82": [12.56, 4.12, 4.63], "Sr83": [8.56, 10.92, 9.23], "Sr84": [1.13, 6.78, -0.18], "Ti87": [6.77, 4.14, -0.08], "Ti88": [10.3, 8.01, 9.14], "Ti89": [8.01, 0.35, 3.26], "Ti91": [0.83, 10.73, 8.4], "Ti92": [10.56, 1.08, 6.08], "Ti93": [1.36, 2.46, 8.08], "Ti94": [12.91, 10.74, 3.76], "Ti97": [7.62, 0.68, 6.39], "Ti98": [3.24, 3.05, -0.75], "Ti100": [8.89, 2.01, 0.84], "Ti101": [10.69, 6.38, 2.59], "Ti102": [2.07, 7.14, 3.65], "Ti103": [9.29, 5.83, 0.15], "Ti104": [2.49, 1.49, 2.19], "C106": [10.6, 9.24, 3.34]}}, {"charge": "+2", "unpaired_electrons": 0, "carriers": "on or beside the defect", "lowest_of_the_charges_tried_at_fermi_levels": "above 2.34 eV and below 3.57 eV", "formation_energy_in_r2scan_ev": -2.47, "correction_included_in_hse06_ev": 0.5, "bonds_of_the_added_C": "O at 1.26, O at 1.32, Ti at 2.36 Å", "unpaired_electrons_tried_in_either_method": [0, 2], "starts": {"HSE06": 1, "r²SCAN": 43}, "largest_force_ev_per_angstrom": 0.035, "relaxed_positions_of_atoms_that_moved_over_0.15_angstrom": {"O1": [10.65, 8.15, 3.77], "O2": [2.71, 0.21, 3.77], "O3": [3.19, 3.24, 8.64], "O4": [4.24, 2.01, 2.3], "O5": [3.82, 6.77, 3.29], "O6": [11.9, 10.97, 5.13], "O8": [7.28, 2.57, 6.45], "O11": [9.73, 9.86, 2.77], "O12": [6.91, 10.08, 2.71], "O13": [3.85, 10.35, 0.48], "O15": [1.04, 6.45, 2.35], "O18": [10.93, 2.74, 5.63], "O20": [7.0, 4.89, 4.91], "O21": [10.41, 7.49, 7.36], "O22": [9.21, 0.83, 4.77], "O24": [9.06, 4.66, 6.74], "O25": [0.89, 11.42, 1.85], "O27": [4.53, 1.13, 10.14], "O29": [6.75, 0.23, 7.83], "O30": [5.47, 8.11, 1.07], "O31": [1.74, 2.98, 2.57], "O32": [5.05, 9.41, 5.31], "O33": [5.13, 3.66, 10.55], "O34": [1.5, -1.11, 10.25], "O36": [2.6, 4.2, 11.16], "O37": [2.1, 0.96, 9.02], "O39": [6.26, 4.2, 1.58], "O40": [2.29, 1.67, 0.34], "O42": [1.79, 9.67, 7.37], "O43": [1.11, 7.24, 8.7], "O44": [10.44, 8.12, -0.16], "O45": [7.5, 1.88, 2.7], "O46": [6.73, 0.43, 4.79], "O47": [1.96, 8.89, 3.77], "O48": [4.23, 1.95, 6.27], "O50": [0.27, 3.46, 9.02], "O51": [10.84, 9.86, 8.95], "O53": [8.58, 11.32, 0.93], "O54": [10.01, 2.53, 2.12], "O55": [6.86, 7.75, 4.28], "O58": [10.28, 1.34, 10.71], "O59": [9.31, 0.96, 7.41], "O61": [9.05, 3.84, 11.31], "O63": [3.66, 4.18, 4.68], "Sr64": [3.73, 4.47, 2.08], "Sr68": [6.65, 6.35, 2.43], "Sr69": [6.13, 9.04, 7.78], "Sr70": [0.33, 8.56, 5.89], "Sr72": [4.96, 6.54, 5.52], "Sr73": [5.73, 2.29, 8.4], "Sr75": [3.27, -0.19, 6.21], "Sr76": [9.45, 3.13, 8.84], "Sr77": [4.26, 9.34, 2.74], "Sr78": [11.02, 10.54, 0.49], "Sr79": [11.69, 5.51, 7.61], "Sr80": [5.68, 2.57, 4.26], "Sr81": [9.04, 3.37, 4.22], "Sr82": [12.56, 4.17, 4.61], "Sr83": [8.59, 10.93, 9.27], "Sr84": [1.15, 6.72, -0.15], "Ti87": [6.79, 4.14, -0.1], "Ti88": [10.31, 7.99, 9.15], "Ti89": [8.11, 0.31, 3.24], "Ti90": [7.31, 4.55, 6.68], "Ti91": [0.84, 10.73, 8.45], "Ti92": [10.63, 1.12, 6.08], "Ti93": [1.38, 2.47, 8.11], "Ti94": [12.73, 10.63, 3.57], "Ti97": [7.71, 0.69, 6.4], "Ti98": [3.27, 3.01, -0.76], "Ti100": [8.91, 2.05, 0.85], "Ti101": [10.69, 6.42, 2.64], "Ti102": [2.09, 7.07, 3.68], "Ti103": [9.32, 5.86, 0.15], "Ti104": [2.54, 1.46, 2.23], "C106": [10.78, 9.34, 3.22]}}, {"charge": "+1", "unpaired_electrons": 1, "carriers": "on or beside the defect", "lowest_of_the_charges_tried_at_fermi_levels": "above 3.57 eV and below 3.82 eV", "formation_energy_in_r2scan_ev": 0.27, "correction_included_in_hse06_ev": 0.14, "bonds_of_the_added_C": "O at 1.29, O at 1.35, Ti at 2.18 Å", "atoms_with_most_spin": [{"atom": "Ti94", "spin": 0.44, "from_the_added_atom_angstrom": 2.2, "bonds": "O at 1.78, O at 1.89, O at 1.97, O at 2.02, C at 2.18 Å"}, {"atom": "C106", "spin": 0.27}], "unpaired_electrons_tried_in_either_method": [1], "starts": {"HSE06": 1, "r²SCAN": 46}, "largest_force_ev_per_angstrom": 0.039, "relaxed_positions_of_atoms_that_moved_over_0.15_angstrom": {"O1": [10.64, 8.16, 3.75], "O2": [2.73, 0.18, 3.64], "O3": [3.2, 3.23, 8.66], "O4": [4.25, 2.05, 2.28], "O5": [3.81, 6.78, 3.32], "O6": [12.06, 11.11, 5.19], "O7": [1.41, 6.46, 5.26], "O8": [7.3, 2.57, 6.46], "O11": [9.71, 9.87, 2.7], "O12": [6.91, 10.08, 2.71], "O13": [3.85, 10.35, 0.47], "O15": [1.04, 6.42, 2.4], "O18": [10.94, 2.77, 5.65], "O20": [6.99, 4.87, 4.92], "O21": [10.43, 7.52, 7.34], "O22": [9.25, 0.82, 4.77], "O24": [9.06, 4.67, 6.73], "O25": [0.82, 11.56, 1.83], "O27": [4.55, 1.13, 10.14], "O29": [6.79, 0.24, 7.85], "O30": [5.46, 8.1, 1.07], "O31": [1.76, 3.01, 2.59], "O32": [5.02, 9.47, 5.3], "O33": [5.16, 3.67, 10.54], "O34": [1.5, -1.11, 10.26], "O36": [2.64, 4.23, 11.17], "O37": [2.12, 0.94, 9.0], "O38": [6.02, 7.27, 9.52], "O39": [6.28, 4.22, 1.56], "O40": [2.32, 1.69, 0.33], "O41": [11.94, 12.33, 7.5], "O42": [1.75, 9.65, 7.38], "O43": [1.09, 7.25, 8.77], "O44": [10.38, 8.06, -0.15], "O45": [7.52, 1.87, 2.7], "O46": [6.78, 0.43, 4.79], "O47": [1.95, 8.89, 3.82], "O48": [4.21, 1.92, 6.26], "O50": [0.3, 3.5, 9.05], "O51": [10.83, 9.85, 8.99], "O53": [8.57, 11.34, 0.9], "O54": [10.0, 2.59, 2.11], "O55": [6.83, 7.76, 4.29], "O58": [10.3, 1.37, 10.72], "O59": [9.34, 0.92, 7.4], "O61": [9.07, 3.88, 11.28], "O63": [3.67, 4.18, 4.7], "Sr64": [3.73, 4.48, 2.11], "Sr68": [6.65, 6.36, 2.43], "Sr69": [6.1, 9.07, 7.76], "Sr70": [0.25, 8.65, 5.81], "Sr72": [4.96, 6.53, 5.54], "Sr73": [5.73, 2.28, 8.39], "Sr75": [3.1, -0.17, 6.05], "Sr76": [9.49, 3.14, 8.83], "Sr77": [4.22, 9.34, 2.74], "Sr78": [11.0, 10.52, 0.51], "Sr79": [11.74, 5.55, 7.61], "Sr80": [5.68, 2.55, 4.25], "Sr81": [9.04, 3.37, 4.24], "Sr82": [12.54, 4.19, 4.62], "Sr83": [8.6, 10.94, 9.29], "Sr84": [1.17, 6.73, -0.1], "Ti87": [6.82, 4.17, -0.11], "Ti88": [10.31, 7.98, 9.14], "Ti89": [8.14, 0.29, 3.24], "Ti90": [7.31, 4.54, 6.69], "Ti91": [0.84, 10.73, 8.47], "Ti92": [10.68, 1.13, 6.07], "Ti93": [1.39, 2.48, 8.14], "Ti94": [12.6, 10.59, 3.46], "Ti97": [7.75, 0.67, 6.41], "Ti98": [3.3, 3.03, -0.73], "Ti99": [3.62, 3.58, 6.37], "Ti100": [8.92, 2.08, 0.84], "Ti101": [10.67, 6.46, 2.67], "Ti102": [2.08, 7.09, 3.73], "Ti104": [2.54, 1.47, 2.24], "C106": [10.79, 9.39, 3.22]}}, {"charge": "0", "unpaired_electrons": 0, "carriers": "on or beside the defect", "formation_energy_in_r2scan_ev": 3.39, "bonds_of_the_added_C": "O at 1.36, O at 1.41, Ti at 2.06 Å", "other_minima": [{"uncorrected_energy_over_this_in_hse06_ev": 0.45, "unpaired_electrons": 2}], "unpaired_electrons_tried_in_either_method": [0, 2], "starts": {"HSE06": 2, "r²SCAN": 43}, "largest_force_ev_per_angstrom": 0.015, "relaxed_positions_of_atoms_that_moved_over_0.15_angstrom": {"O1": [10.59, 8.14, 3.74], "O2": [2.74, 0.18, 3.59], "O3": [3.18, 3.21, 8.71], "O4": [4.23, 2.08, 2.22], "O5": [3.79, 6.8, 3.37], "O6": [12.13, 11.22, 5.19], "O7": [1.4, 6.47, 5.32], "O8": [7.27, 2.55, 6.46], "O9": [7.4, 6.16, -0.1], "O11": [9.7, 9.95, 2.69], "O12": [6.9, 10.06, 2.71], "O15": [1.05, 6.35, 2.5], "O18": [10.91, 2.81, 5.67], "O20": [6.95, 4.85, 4.91], "O21": [10.45, 7.51, 7.33], "O22": [9.26, 0.83, 4.79], "O24": [9.03, 4.66, 6.71], "O25": [0.81, 11.59, 1.81], "O27": [4.55, 1.14, 10.16], "O29": [6.79, 0.23, 7.86], "O30": [5.45, 8.1, 1.07], "O31": [1.74, 3.02, 2.6], "O32": [5.01, 9.48, 5.3], "O33": [5.18, 3.69, 10.54], "O34": [1.49, -1.11, 10.25], "O35": [8.97, 6.77, 1.89], "O36": [2.66, 4.28, 11.19], "O38": [6.0, 7.26, 9.52], "O39": [6.29, 4.22, 1.58], "O40": [2.27, 1.72, 0.27], "O41": [11.89, 12.34, 7.55], "O42": [1.69, 9.59, 7.35], "O43": [1.12, 7.21, 8.84], "O44": [10.29, 8.03, -0.17], "O45": [7.56, 1.84, 2.7], "O46": [6.8, 0.42, 4.79], "O47": [1.93, 8.91, 3.86], "O48": [4.21, 1.9, 6.24], "O49": [5.05, 4.47, 7.06], "O50": [0.33, 3.5, 9.06], "O51": [10.8, 9.84, 8.99], "O53": [8.55, 11.34, 0.85], "O54": [10.01, 2.61, 2.12], "O55": [6.82, 7.74, 4.31], "O57": [10.97, 5.56, 1.0], "O58": [10.29, 1.4, 10.72], "O59": [9.33, 0.92, 7.41], "O61": [9.08, 3.9, 11.29], "O63": [3.67, 4.17, 4.69], "Sr64": [3.7, 4.5, 2.15], "Sr68": [6.64, 6.37, 2.43], "Sr69": [6.11, 9.07, 7.78], "Sr70": [0.1, 8.76, 5.7], "Sr72": [4.97, 6.52, 5.55], "Sr73": [5.71, 2.27, 8.4], "Sr75": [3.03, -0.18, 6.02], "Sr77": [4.19, 9.35, 2.74], "Sr78": [10.98, 10.49, 0.55], "Sr79": [11.83, 5.6, 7.64], "Sr80": [5.68, 2.51, 4.22], "Sr81": [9.02, 3.36, 4.23], "Sr82": [12.51, 4.21, 4.61], "Sr83": [8.6, 10.97, 9.31], "Sr84": [1.18, 6.84, 0.0], "Ti87": [6.84, 4.18, -0.1], "Ti88": [10.25, 7.98, 9.11], "Ti89": [8.18, 0.24, 3.25], "Ti90": [7.29, 4.52, 6.69], "Ti91": [0.82, 10.7, 8.45], "Ti92": [10.69, 1.15, 6.07], "Ti93": [1.4, 2.46, 8.15], "Ti94": [12.53, 10.57, 3.42], "Ti97": [7.75, 0.67, 6.42], "Ti98": [3.31, 3.05, -0.69], "Ti99": [3.62, 3.55, 6.35], "Ti100": [8.92, 2.09, 0.85], "Ti102": [2.06, 7.1, 3.8], "Ti104": [2.5, 1.46, 2.22], "C106": [10.84, 9.41, 3.2]}}, {"charge": "−1", "unpaired_electrons": 1, "carriers": "on or beside the defect", "formation_energy_in_r2scan_ev": 6.45, "correction_included_in_hse06_ev": 0.02, "bonds_of_the_added_C": "O at 1.29, Ti at 1.95, Ti at 2.55, Sr at 2.60, Sr at 2.67 Å", "atoms_with_most_spin": [{"atom": "C106", "spin": 0.48}, {"atom": "Ti94", "spin": 0.2, "from_the_added_atom_angstrom": 1.9, "bonds": "O at 1.87, C at 1.95, O at 2.02, O at 2.07, O at 2.12, O at 2.37 Å"}, {"atom": "O44", "spin": 0.15, "from_the_added_atom_angstrom": 1.3, "bonds": "C at 1.29, Sr at 2.60, Ti at 2.62, Sr at 2.69 Å"}], "other_minima": [{"uncorrected_energy_over_this_in_hse06_ev": 0.06, "unpaired_electrons": 1}], "unpaired_electrons_tried_in_either_method": [1, 3], "starts": {"HSE06": 2, "r²SCAN": 50}, "largest_force_ev_per_angstrom": 0.037, "relaxed_positions_of_atoms_that_moved_over_0.15_angstrom": {"O1": [10.76, 8.04, 4.04], "O2": [3.59, 0.75, 3.38], "O3": [3.17, 3.3, 8.75], "O4": [3.95, 2.53, 1.42], "O5": [3.79, 6.86, 3.34], "O7": [1.61, 6.51, 5.38], "O8": [7.05, 2.61, 6.45], "O10": [7.36, 2.15, 10.73], "O11": [10.02, 10.49, 2.62], "O15": [1.1, 6.17, 2.54], "O19": [9.77, 6.06, 9.76], "O25": [1.25, 11.04, 2.16], "O27": [4.45, 1.19, 10.12], "O28": [3.52, 7.3, 7.63], "O31": [1.54, 2.61, 2.73], "O33": [5.19, 3.83, 10.57], "O37": [2.3, 0.81, 8.64], "O39": [6.29, 4.2, 1.71], "O40": [1.92, 1.56, 0.13], "O42": [1.95, 9.65, 7.18], "O43": [0.87, 7.45, 8.94], "O44": [10.59, 8.64, 0.25], "O45": [7.45, 1.83, 2.59], "O47": [1.73, 8.86, 3.71], "O50": [0.34, 3.36, 9.16], "O51": [10.93, 9.68, 8.45], "O54": [10.01, 2.15, 2.02], "O57": [10.95, 5.62, 1.05], "O58": [10.13, 1.4, 10.5], "O61": [9.06, 3.81, 11.48], "Sr64": [3.05, 4.5, 2.53], "Sr68": [6.33, 6.44, 2.41], "Sr70": [0.3, 8.6, 5.88], "Sr74": [0.32, 3.05, 11.71], "Sr77": [3.88, 9.52, 2.76], "Sr78": [11.3, 11.13, 0.5], "Sr79": [11.49, 4.96, 6.15], "Sr82": [13.16, 1.53, 5.08], "Sr84": [1.2, 6.74, 0.01], "Ti87": [6.76, 4.2, 0.05], "Ti88": [10.57, 7.77, 8.88], "Ti90": [7.28, 4.59, 6.69], "Ti92": [10.37, 0.98, 6.01], "Ti93": [1.56, 2.55, 8.22], "Ti94": [11.59, 9.58, 3.04], "Ti98": [3.42, 3.05, -0.25], "Ti100": [8.8, 2.0, 0.7], "Ti102": [2.04, 7.09, 3.79], "Ti103": [9.27, 5.82, 0.36], "Ti104": [2.4, 1.22, 2.04], "C106": [11.26, 8.67, 1.35]}}, {"charge": "−2", "unpaired_electrons": 0, "carriers": "on or beside the defect", "lowest_of_the_charges_tried_at_fermi_levels": "above 3.82 eV and below 4.11 eV", "formation_energy_in_r2scan_ev": 9.37, "correction_included_in_hse06_ev": 0.25, "bonds_of_the_added_C": "O at 1.34, Ti at 1.89, Ti at 2.12, Sr at 2.61, Sr at 2.78 Å", "other_minima": [{"uncorrected_energy_over_this_in_hse06_ev": 0.22, "unpaired_electrons": 0}, {"uncorrected_energy_over_this_in_hse06_ev": 0.4, "unpaired_electrons": 2, "carriers": "some trapped elsewhere in the film"}], "unpaired_electrons_tried_in_either_method": [0, 2], "starts": {"HSE06": 3, "r²SCAN": 36}, "largest_force_ev_per_angstrom": 0.04, "relaxed_positions_of_atoms_that_moved_over_0.15_angstrom": {"O4": [3.93, 2.54, 1.57], "O25": [1.2, 10.92, 2.16], "O31": [1.48, 2.55, 2.78], "O35": [8.94, 6.73, 2.17], "O39": [6.49, 4.15, 1.69], "O40": [1.92, 1.48, 0.24], "O41": [12.04, 12.42, 7.22], "O44": [10.29, 9.11, -0.56], "O51": [10.97, 9.99, 8.13], "O52": [8.52, 8.09, 8.96], "O53": [8.45, 11.34, 0.69], "O58": [10.23, 1.35, 10.48], "O61": [9.1, 3.74, 11.36], "Sr64": [2.84, 4.6, 2.61], "Sr68": [6.45, 6.38, 2.4], "Sr78": [11.29, 11.05, 0.47], "Sr83": [8.82, 10.71, 9.09], "Sr84": [1.11, 6.59, -0.18], "Ti88": [10.35, 7.54, 9.02], "Ti98": [3.51, 3.07, -0.15], "Ti103": [9.48, 6.16, 0.22], "Ti104": [2.43, 1.24, 2.09], "C106": [10.23, 7.87, -0.03]}}, {"charge": "−3", "unpaired_electrons": 1, "carriers": "on or beside the defect", "formation_energy_in_r2scan_ev": 13.12, "correction_included_in_hse06_ev": 0.69, "bonds_of_the_added_C": "Ti at 1.95, Ti at 2.26, Ti at 2.28, Sr at 2.60, Sr at 2.90 Å", "atoms_with_most_spin": [{"atom": "C106", "spin": 0.66}, {"atom": "O1", "spin": 0.14, "from_the_added_atom_angstrom": 2.4, "bonds": "Ti at 1.96, Ti at 2.16, Ti at 2.47, Sr at 2.53, Sr at 2.68 Å"}], "unpaired_electrons_tried_in_either_method": [1], "starts": {"HSE06": 1, "r²SCAN": 30}, "largest_force_ev_per_angstrom": 0.03, "relaxed_positions_of_atoms_that_moved_over_0.15_angstrom": {"O1": [10.93, 7.98, 4.17], "O5": [3.37, 6.93, 3.13], "O7": [1.74, 6.68, 5.41], "O11": [10.17, 10.44, 2.64], "O15": [0.74, 5.62, 3.19], "O17": [9.83, 5.55, 3.99], "O20": [6.78, 4.88, 4.8], "O25": [1.26, 10.92, 2.11], "O28": [3.79, 7.53, 7.64], "O32": [4.91, 9.12, 5.2], "O35": [9.01, 6.89, 1.82], "O44": [10.28, 7.86, -0.33], "O47": [1.79, 9.13, 4.18], "O52": [8.53, 8.26, 8.98], "O54": [9.91, 2.25, 2.04], "O57": [11.0, 5.56, 1.07], "Sr64": [2.79, 4.55, 2.7], "Sr68": [6.57, 6.28, 2.43], "Sr72": [4.47, 6.67, 5.45], "Sr77": [3.74, 9.43, 2.76], "Sr78": [11.14, 10.3, 0.41], "Sr79": [11.54, 5.07, 5.77], "Sr84": [1.11, 6.77, -0.17], "Ti94": [11.84, 9.75, 3.34], "Ti102": [1.68, 7.26, 3.7], "C106": [12.15, 8.23, 2.16]}}, {"charge": "−4", "unpaired_electrons": 0, "carriers": "on or beside the defect", "lowest_of_the_charges_tried_at_fermi_levels": "above 4.11 eV", "formation_energy_in_r2scan_ev": 15.92, "correction_included_in_hse06_ev": 1.32, "bonds_of_the_added_C": "Ti at 1.86, Ti at 2.10, Ti at 2.31, Sr at 2.56, Sr at 2.90 Å", "unpaired_electrons_tried_in_either_method": [0, 2], "starts": {"HSE06": 1, "r²SCAN": 19}, "largest_force_ev_per_angstrom": 0.036, "relaxed_positions_of_atoms_that_moved_over_0.15_angstrom": {"O1": [10.72, 8.05, 4.3], "O4": [4.1, 2.63, 1.69], "O5": [3.46, 6.87, 3.13], "O6": [11.43, 10.86, 5.28], "O7": [1.8, 6.63, 5.41], "O15": [0.75, 5.63, 3.22], "O17": [9.86, 5.54, 4.01], "O20": [6.79, 4.89, 4.82], "O25": [1.24, 10.92, 2.13], "O28": [3.83, 7.55, 7.61], "O32": [4.87, 9.13, 5.12], "O35": [9.01, 6.92, 1.82], "O41": [11.86, 12.45, 7.48], "O43": [1.15, 7.53, 8.72], "O44": [10.3, 7.87, -0.33], "O47": [1.72, 9.02, 4.16], "O52": [8.52, 8.26, 8.98], "O54": [9.92, 2.22, 2.05], "O55": [6.81, 7.68, 4.22], "O57": [11.0, 5.55, 1.06], "O62": [7.72, 9.59, 5.95], "Sr64": [2.77, 4.49, 2.71], "Sr68": [6.52, 6.31, 2.41], "Sr72": [4.54, 6.64, 5.44], "Sr77": [3.63, 9.42, 2.7], "Sr78": [11.22, 10.28, 0.45], "Sr79": [11.53, 5.05, 5.74], "Sr82": [13.11, 1.47, 5.21], "Sr84": [1.12, 6.74, -0.2], "Ti94": [11.7, 9.46, 3.34], "Ti96": [6.59, 9.44, 4.56], "Ti101": [10.78, 6.69, 2.83], "Ti102": [1.77, 7.18, 3.69], "C106": [12.16, 8.12, 2.13]}}]}